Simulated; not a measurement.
{"material": "amorphous Ti₇₉Al₂₁ oxide", "nominal_atomic_percent": {"Al": 7.25, "O": 65.46, "Ti": 27.29}, "how_its_cells_were_made": "The learned potential PET-MAD-S 1.6 cooled 6 melts of about 100 atoms (starting temperature 2900 to 3300 K) at 63 to 73 K/ps, with its pressure corrected to DFT's, to 45% of their starting temperature, and then to 300 K in a few ps. VASP, in r²SCAN+rVV10 without spin, then relaxed each glass's atoms and volume at 0 K. Springs kept the hot anions from pairing. So fast a quench leaves more disorder than a real glass has, and the composition may really crystallise or unmix.", "cell": "Number 4 of 6. One cell's values scatter about the glass's.", "atoms_in_the_cell": {"Al": 6, "O": 63, "Ti": 27}, "structure": {"method": "A learned potential's quench, last relaxed in r²SCAN+rVV10 by our DFT code.", "cubic_cell_side_angstrom": 10.309, "positions_angstrom": {"Al": [[9.05, 4.99, 3.33], [1.91, 4.45, 3.8], [0.84, 6.95, 8.45], [7.01, 1.42, 8.09], [6.69, 5.85, 1.82], [6.52, 7.11, 9.46]], "O": [[2.09, 9.85, 2.81], [6.52, 5.51, 8.74], [8.83, 3.33, 4.26], [9.0, 4.61, 9.24], [0.67, 8.54, 1.43], [1.82, 3.03, 9.3], [6.69, 4.36, 0.86], [1.09, 3.07, 3.11], [7.74, 1.99, 6.6], [7.7, 10.21, 3.73], [4.44, 5.76, 6.14], [6.95, 2.87, 9.1], [10.3, 0.94, 1.68], [1.42, 8.62, 8.1], [0.17, 5.23, 4.46], [2.8, 1.38, 1.14], [9.71, 9.77, 6.67], [2.98, 8.29, 4.35], [8.43, 9.37, 1.0], [7.39, 7.01, 0.68], [3.05, 7.63, 1.65], [2.99, 0.34, 8.39], [4.18, 4.01, 8.14], [9.94, 1.13, 4.57], [5.69, 1.75, 2.7], [2.14, 6.11, 3.24], [6.46, 9.97, 6.67], [9.98, 7.11, 9.74], [4.26, 5.12, 0.11], [3.16, 9.47, 0.18], [0.52, 0.09, 9.65], [5.13, 6.6, 2.02], [5.02, 7.91, 9.79], [7.28, 5.51, 3.45], [1.89, 5.13, 0.72], [9.52, 2.3, 9.73], [4.09, 8.55, 7.23], [0.18, 8.49, 4.13], [5.35, 0.92, 8.49], [9.16, 3.8, 1.88], [9.48, 6.44, 2.33], [9.63, 4.09, 6.82], [5.59, 7.46, 4.91], [8.06, 0.14, 8.73], [4.1, 1.98, 6.4], [2.28, 4.16, 5.54], [5.67, 9.12, 2.81], [2.59, 6.77, 9.11], [3.53, 4.14, 2.79], [3.27, 1.64, 3.74], [7.83, 1.58, 1.08], [7.42, 5.41, 6.25], [7.66, 7.61, 8.2], [2.0, 6.76, 6.26], [1.18, 5.08, 8.16], [0.31, 1.85, 7.29], [9.84, 6.64, 7.14], [4.68, 10.09, 5.08], [5.41, 3.86, 5.04], [4.69, 2.56, 0.28], [7.98, 8.45, 5.45], [5.44, 10.24, 0.69], [2.13, 0.1, 6.05]], "Ti": [[5.53, 4.04, 9.5], [3.68, 7.4, 5.82], [3.21, 8.43, 8.89], [9.09, 0.45, 0.05], [4.39, 0.34, 6.96], [8.35, 5.63, 7.8], [9.31, 7.6, 0.98], [6.13, 5.54, 5.05], [9.33, 9.64, 4.76], [8.0, 9.13, 7.26], [3.99, 2.4, 2.29], [0.21, 3.31, 8.53], [6.69, 0.43, 2.11], [4.16, 0.9, 10.02], [8.24, 3.41, 0.3], [1.56, 7.92, 3.0], [9.89, 2.28, 2.94], [4.69, 8.42, 1.33], [2.93, 10.3, 4.42], [4.01, 3.82, 6.24], [1.49, 10.3, 1.07], [6.3, 9.15, 4.69], [3.34, 5.76, 1.7], [9.23, 2.47, 5.86], [0.72, 5.44, 6.17], [1.14, 0.13, 7.65], [2.62, 4.71, 9.43]]}}, "density": {"method": "The volume that VASP's r²SCAN+rVV10 gave after the learned potential's quench.", "known_error": "It was 4% from the measured density (root mean square) in 45 oxide glasses and dense films.", "g_per_cm3": 3.73}, "thermal_conductivity": {"method": "Calculated by the harmonic theory of Allen and Feldman, in r²SCAN+rVV10 without spin, by our plane-wave PAW DFT code. That relaxed the cell's atoms again at its volume, to 0.003 eV/Å, and found its force constants by perturbation theory, at 500 eV and Γ. They were interpolated to 4×4×4 wavevectors, with the long-ranged forces of the Born charges. A mode's diffusivity sums its couplings to the others by the heat flux, and we gave that sum's delta function a Gaussian's standard deviation of 1.3 meV, which is four spacings of the lower half of the modes. The modes have Bose–Einstein statistics, and the structure is frozen at every temperature. Anharmonicity, the long free paths of sound waves, any electrons' heat and a film's interfaces are left out.", "known_error": "It usually reads low, and it failed its check on films. For about 55 bulk oxide glasses at room temperature, it gave a median 0.8 of the measured value, and 0.65 to 1.1 for eight in ten. About a quarter of those were measured as diffusivities, which we multiplied by our own heat capacities. For 19 oxide and nitride films the median was 0.8 too, but that range was 0.5 to 1.6, and it predicted the changes between one laboratory's films no better than assuming none. In–Zn and In–Ga–Zn oxides read 0.45 to 0.75, and no oxide of Hf or Zr could be checked. Other temperatures are nearly unchecked, and the cold values can be much lower still, as Si₃N₄'s was at 100 K.", "at_300_k_w_per_m_k": 1.29, "along_x_y_and_z_at_300_k_w_per_m_k": [1.26, 1.26, 1.35], "by_temperature_w_per_m_k": {"100 K": 0.553, "150 K": 0.831, "200 K": 1.04, "250 K": 1.18, "300 K": 1.29, "400 K": 1.42, "500 K": 1.5, "600 K": 1.54}}, "dielectric_response": {"method": "Perturbation theory in r²SCAN+rVV10 by our DFT code, on a shifted 2×2×2 mesh, with the ions' part from the harmonic modes at Γ. One soft mode can dominate that part in a cell.", "known_error": "These weren't themselves checked against measurements. In 356 oxide cells both constants were a median 2% above those of a method in VASP, whose static constant erred by about 25% against measured oxides. That one was 1.6 to 1.8 times too high for five of nine films with much La or Zr, and only 0.4 to 0.6 of the four highest measured constants, those of Nb₂O₅, SrTa₂O₆, LaLuO₃ and a bismuth borate.", "electronic_dielectric_constant": 5.05, "static_dielectric_constant": 25.1, "mean_born_charges_e": {"Al": 3.34, "O": -2.54, "Ti": 5.18}}, "run_times": ["r²SCAN+rVV10 relaxation, perturbation theory with a field and Allen–Feldman sums in our DFT code (96 atoms): 433 s on 16 vCPUs (AMD EPYC)."]}